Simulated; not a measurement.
{"material": "amorphous SiO₂/largely crystalline HfO₂ with an oxide layer of 75% Pm and 25% W", "family": "dipole layers between amorphous silica and largely crystalline hafnia", "design": {"dopant": "W", "codopant": "Pm", "share": 75}, "added_cations_1e14_per_cm2": {"Pm": 5.44, "W": 1.81}, "method": "Learned potentials made this structure. NEP89 quenched the two films, and PET-MAD relaxed them, and then, with every mass set to 25 u, melted the middle of the stack at 5000 K, held it at 3200 K for 4.5 ps, cooled it to 1400 K in 9 ps and then to 100 K, and relaxed it. r²SCAN in our DFT code at 500 eV (PAW, Γ point, dipole correction) then relaxed it for up to 12 steps, towards 0.12 eV/Å. Atoms tagged 0 stayed where the potentials put them, and those tagged 2 moved as one body. The undoped stacks' and crystalline oxides' values were calculated beforehand in our DFT code, with the same PAW files. A threshold shift is the vacuum step of a blank, which is the same stack with a layer of HfO₂, less this stack's. The learned potential is poor for open 4f shells, so it melted La in place of Pm, and only the DFT relaxation tells the two apart. There Pm is trivalent, with its 4f electrons held in the core, so their levels are left out of the gap.", "check_against_measurements": "This method missed its check: for six elements, differences between mean shifts were 0.32 V off, where 0.25 was allowed and predicting no change gives 0.44. That supports a large change's direction, and not its size. The other quantities are unchecked. No measured shift was compared for Pm. No measured shift was compared for W.", "limits": "There is no silicon channel, gate metal or fixed charge, and the layer was put at the interface by hand. The potentials have no explicit long-range electrostatics. PET-MAD's energies favour large dipoles more than r²SCAN's do, so it probably exaggerates differences between layers. The slab's free faces can set its gap. The melt's height is fixed by an assumed volume for each oxide, which the added thickness mostly repeats.", "note": "This is one small glass. Its step scatters from glass to glass by 0.6 to 1.2 V, depending on the layer, so only the mean of many is a prediction. A state's shares are as our DFT code divides it among the atoms, and another division would give other shares.", "caution": "Some of these results are doubtful; see the notes after them.", "zero_of_the_shifts": "The blank only adds HfO₂ to HfO₂, which should shift nothing, yet its vacuum step lies 0.26 ± 0.05 V from that of the stack with no layer, for an unknown cause. So the zero of these shifts is unsure by about that much, and those from the blank were mostly more negative than the measured ones.", "threshold_shift_of_all_cells_V": {"mean": -0.418, "standard_error": 0.075, "cells": 128, "mean_from_the_stack_with_no_layer": -0.153}, "r2SCAN": {"vacuum_step_hafnia_less_silica_eV": -2.56, "slab_gap_eV": 3.095, "highest_filled_state_shares": {"O": 0.95, "Si": 0.05, "Hf": 0.0, "Pm": 0.0, "W": 0.0}, "lowest_empty_state_shares": {"O": 0.37, "Si": 0.01, "Hf": 0.03, "Pm": 0.03, "W": 0.56}, "threshold_shift_V": 1.562, "largest_force_left_eV_per_angstrom": 0.674, "dopants": {"Pm": {"effective_coordination_number": 6.07, "oxygen_bond_angstrom": 2.395, "share_of_its_oxygens_on_Si": 0.48, "share_of_its_oxygens_on_Hf": 0.39}, "W": {"effective_coordination_number": 4.49, "oxygen_bond_angstrom": 1.835, "share_of_its_oxygens_on_Si": 0.2, "share_of_its_oxygens_on_Hf": 0.3}}, "Si_O_Si_bridges": 43, "oxygens_on_one_Si": 11, "O_O_bonds": 0}, "structure_from_the_learned_potentials": {"cell_angstrom": [10.5, 10.5, 30.0], "elements": "O O Si Si Si Si O Si O O O Si O O O O O O O O Si Si Si Si O O O O O O O Si O O O O O O Si O Si O O O Si Si Si Si O O Si Si Si O O O Si O O O O O O Si Si Si O O O O O O Hf O O O Hf O Hf O O Hf Hf O Hf O O O O Hf O Hf Hf O O O O O O O O O O O O O O O O Hf O O Hf Hf O Hf O O O O Hf Hf Hf O Hf Hf Hf Hf O O O O O O Hf O O O O Hf Hf O O Hf Pm O Pm O O O O O O W O Pm O Pm Pm O O W Pm O O O O", "tags": "01000011111001110101001001000010001001101101101111101111101100010011000011211122222122212221112211222121211111121222211212121221121122211211212111111111111111111111111", "positions_angstrom": [[1.488, 1.186, 7.058], [3.741, 1.315, 10.235], [5.208, 3.607, 6.402], [2.001, 6.512, 8.623], [0.108, 1.765, 7.753], [2.524, 10.424, 6.832], [0.052, 4.572, 11.579], [8.31, 1.464, 13.01], [3.053, 2.739, 12.53], [2.201, 7.434, 14.93], [6.932, 1.938, 12.28], [10.142, 4.735, 8.053], [2.964, 9.984, 8.351], [10.178, 9.759, 10.33], [4.581, 9.093, 10.037], [8.132, 10.45, 13.638], [0.076, 7.246, 5.259], [9.242, 8.051, 12.923], [6.92, 10.474, 6.271], [7.468, 8.448, 15.028], [5.449, 0.636, 6.605], [6.545, 5.991, 6.544], [4.007, 3.559, 13.625], [3.738, 6.014, 6.267], [5.057, 3.62, 8.019], [6.133, 3.688, 10.27], [7.717, 6.801, 5.788], [5.443, 2.107, 5.925], [2.614, 6.814, 5.435], [1.752, 9.341, 5.9], [2.502, 7.2, 9.97], [5.653, 4.68, 9.082], [9.348, 0.839, 7.243], [1.266, 7.563, 7.627], [7.697, 8.929, 10.979], [9.539, 5.99, 7.232], [3.376, 6.123, 7.852], [4.1, 7.496, 12.018], [9.155, 4.938, 10.88], [9.103, 8.836, 6.374], [2.924, 5.944, 15.243], [0.302, 1.773, 9.349], [10.342, 3.314, 7.272], [9.696, 1.554, 12.152], [6.582, 3.492, 11.816], [9.23, 7.217, 6.188], [2.981, 1.238, 11.712], [8.768, 8.958, 14.153], [4.831, 5.931, 9.979], [9.144, 4.442, 9.325], [10.308, 0.904, 10.662], [4.172, 0.146, 9.23], [4.074, 7.376, 10.434], [8.002, 4.274, 11.862], [8.84, 6.527, 10.827], [6.795, 7.162, 12.586], [8.109, 7.56, 11.824], [7.96, 9.428, 8.468], [1.377, 1.111, 11.484], [8.546, 0.936, 10.171], [6.523, 4.466, 5.976], [3.907, 4.44, 5.839], [3.986, 0.092, 6.085], [8.546, 9.848, 9.931], [1.427, 7.761, 6.01], [8.323, 10.082, 7.041], [5.391, 3.936, 12.857], [2.981, 4.832, 13.994], [5.176, 6.732, 6.077], [1.083, 5.178, 8.663], [6.45, 5.825, 8.195], [5.37, 0.556, 8.224], [7.632, 1.759, 20.584], [4.185, 0.685, 18.951], [7.596, 4.281, 22.919], [7.579, 3.199, 19.032], [5.719, 9.733, 19.271], [9.323, 5.6, 21.011], [7.597, 8.062, 24.298], [0.601, 6.815, 22.716], [4.096, 4.286, 22.928], [5.847, 5.397, 23.202], [4.095, 8.065, 24.304], [0.322, 6.037, 18.896], [5.847, 0.153, 23.211], [0.596, 4.286, 22.928], [9.346, 1.516, 24.691], [1.922, 5.402, 16.411], [2.345, 1.521, 24.698], [4.096, 2.817, 24.322], [5.847, 1.518, 24.688], [4.39, 1.804, 16.78], [0.481, 6.99, 20.616], [0.624, 0.609, 18.975], [2.347, 9.213, 24.735], [2.346, 3.965, 24.741], [6.063, 8.181, 20.55], [9.39, 0.466, 21.105], [9.343, 3.961, 24.74], [0.599, 9.54, 22.918], [4.089, 1.568, 22.735], [9.167, 8.144, 20.691], [2.345, 6.77, 24.682], [9.239, 4.91, 17.208], [7.595, 1.563, 22.733], [7.114, 4.462, 15.698], [7.689, 0.205, 19.175], [5.86, 5.627, 21.092], [7.421, 5.795, 18.976], [7.59, 6.897, 20.644], [2.508, 3.029, 20.518], [4.084, 6.816, 22.718], [9.667, 9.696, 19.501], [0.598, 8.063, 24.303], [5.848, 9.209, 24.73], [2.346, 0.159, 23.216], [7.596, 9.536, 22.912], [2.985, 0.274, 16.828], [9.337, 2.924, 20.798], [4.095, 9.54, 22.918], [2.371, 9.958, 18.78], [0.596, 2.816, 24.323], [4.037, 1.766, 20.69], [9.348, 6.766, 24.67], [0.676, 1.968, 20.537], [9.346, 5.397, 23.202], [2.346, 5.403, 23.207], [4.246, 7.007, 20.568], [5.84, 0.422, 21.068], [5.85, 3.963, 24.741], [5.738, 2.942, 20.737], [2.375, 0.456, 20.983], [5.845, 6.769, 24.669], [0.598, 1.568, 22.736], [7.596, 2.814, 24.319], [2.368, 6.123, 20.878], [9.894, 9.125, 15.269], [9.345, 9.206, 24.728], [0.48, 3.328, 18.966], [9.306, 4.381, 19.232], [9.348, 0.153, 23.211], [4.507, 3.313, 18.15], [7.595, 6.809, 22.714], [5.898, 4.346, 19.318], [6.378, 6.878, 16.344], [9.237, 8.728, 17.85], [5.406, 9.1, 12.701], [4.16, 2.731, 15.019], [8.969, 2.252, 16.73], [4.383, 9.134, 15.071], [3.813, 0.223, 12.576], [4.409, 6.186, 15.766], [10.05, 4.607, 14.808], [8.749, 3.765, 15.792], [1.838, 10.25, 14.434], [2.36, 4.655, 18.589], [8.674, 2.504, 14.194], [0.056, 7.125, 16.568], [8.012, 10.418, 16.619], [6.07, 1.028, 16.734], [3.808, 8.688, 19.531], [2.678, 9.252, 15.523], [0.625, 3.257, 13.15], [1.018, 8.709, 19.807], [1.841, 8.661, 17.224], [4.457, 5.855, 18.977], [6.277, 8.775, 17.676]]}, "structure_after_r2SCAN": {"cell_angstrom": [10.5, 10.5, 30.0], "elements": "O O Si Si Si Si O Si O O O Si O O O O O O O O Si Si Si Si O O O O O O O Si O O O O O O Si O Si O O O Si Si Si Si O O Si Si Si O O O Si O O O O O O Si Si Si O O O O O O Hf O O O Hf O Hf O O Hf Hf O Hf O O O O Hf O Hf Hf O O O O O O O O O O O O O O O O Hf O O Hf Hf O Hf O O O O Hf Hf Hf O Hf Hf Hf Hf O O O O O O Hf O O O O Hf Hf O O Hf Pm O Pm O O O O O O W O Pm O Pm Pm O O W Pm O O O O", "tags": "01000011111001110101001001000010001001101101101111101111101100010011000011211122222122212221112211222121211111121222211212121221121122211211212111111111111111111111111", "positions_angstrom": [[1.488, 1.186, 7.058], [3.807, 1.313, 10.256], [5.208, 3.607, 6.402], [2.001, 6.512, 8.623], [0.108, 1.765, 7.753], [2.524, 10.424, 6.832], [0.022, 5.095, 11.436], [8.849, 1.85, 12.816], [2.981, 2.686, 12.482], [2.463, 7.289, 14.829], [7.31, 2.117, 12.343], [10.142, 4.735, 8.053], [2.964, 9.984, 8.351], [10.164, 9.744, 10.251], [4.593, 9.115, 10.044], [9.115, 10.896, 13.47], [0.076, 7.246, 5.259], [9.449, 8.282, 12.722], [6.92, 10.474, 6.271], [7.701, 9.197, 14.617], [5.449, 0.636, 6.605], [6.545, 5.991, 6.544], [4.064, 3.421, 13.54], [3.738, 6.014, 6.267], [5.057, 3.62, 8.019], [6.218, 3.67, 10.224], [7.717, 6.801, 5.788], [5.443, 2.107, 5.925], [2.614, 6.814, 5.435], [1.752, 9.341, 5.9], [2.528, 7.177, 9.987], [5.653, 4.68, 9.082], [9.348, 0.839, 7.243], [1.266, 7.563, 7.627], [7.603, 9.075, 11.05], [9.539, 5.99, 7.232], [3.376, 6.123, 7.852], [4.283, 7.482, 11.996], [9.085, 5.197, 10.791], [9.103, 8.836, 6.374], [3.234, 5.839, 15.168], [0.403, 1.769, 9.314], [10.342, 3.314, 7.272], [10.099, 2.093, 11.799], [6.699, 3.545, 11.768], [9.23, 7.217, 6.188], [3.004, 1.159, 11.704], [9.199, 9.296, 13.937], [4.83, 5.885, 9.983], [9.106, 4.534, 9.311], [10.465, 0.889, 10.61], [4.172, 0.146, 9.23], [4.098, 7.331, 10.432], [7.978, 4.54, 11.816], [8.622, 6.746, 10.716], [7.008, 7.321, 12.927], [8.161, 7.733, 11.882], [7.96, 9.428, 8.468], [1.508, 0.691, 11.367], [8.606, 0.97, 10.276], [6.523, 4.466, 5.976], [3.907, 4.44, 5.839], [3.986, 0.092, 6.085], [8.538, 9.902, 9.934], [1.427, 7.761, 6.01], [8.323, 10.082, 7.041], [5.414, 3.833, 12.745], [3.088, 4.74, 13.902], [5.176, 6.732, 6.077], [1.083, 5.178, 8.663], [6.45, 5.825, 8.195], [5.37, 0.556, 8.224], [8.15, 1.722, 20.359], [4.685, 0.648, 18.699], [8.152, 4.286, 22.705], [8.114, 3.131, 18.834], [6.25, 9.674, 18.932], [9.891, 5.576, 20.842], [8.152, 8.067, 24.084], [1.157, 6.821, 22.502], [4.652, 4.292, 22.714], [6.402, 5.403, 22.988], [4.65, 8.07, 24.09], [0.863, 6.0, 18.73], [6.402, 0.159, 22.996], [1.152, 4.291, 22.714], [9.902, 1.521, 24.476], [2.355, 5.322, 16.421], [2.901, 1.526, 24.484], [4.652, 2.822, 24.108], [6.402, 1.523, 24.474], [4.812, 1.736, 16.67], [1.027, 6.969, 20.416], [1.158, 0.566, 18.755], [2.902, 9.218, 24.521], [2.902, 3.971, 24.527], [6.638, 8.145, 20.208], [9.918, 0.447, 20.89], [9.898, 3.967, 24.526], [1.155, 9.545, 22.704], [4.644, 1.573, 22.521], [9.726, 8.117, 20.521], [2.9, 6.776, 24.467], [9.77, 4.913, 17.079], [8.15, 1.569, 22.519], [7.58, 4.909, 15.482], [8.212, 0.176, 18.931], [6.41, 5.63, 20.892], [8.031, 5.685, 18.873], [8.152, 6.878, 20.437], [3.036, 3.0, 20.343], [4.64, 6.821, 22.504], [10.197, 9.651, 19.296], [1.154, 8.068, 24.089], [6.404, 9.214, 24.516], [2.902, 0.164, 23.002], [8.152, 9.541, 22.698], [3.527, 0.085, 16.603], [9.873, 2.892, 20.609], [4.65, 9.546, 22.704], [2.884, 9.887, 18.582], [1.152, 2.822, 24.108], [4.59, 1.752, 20.442], [9.903, 6.771, 24.456], [1.215, 1.932, 20.316], [9.902, 5.402, 22.988], [2.902, 5.408, 22.993], [4.805, 6.988, 20.343], [6.367, 0.409, 20.827], [6.405, 3.968, 24.527], [6.275, 2.951, 20.543], [2.934, 0.434, 20.777], [6.4, 6.774, 24.454], [1.154, 1.573, 22.521], [8.152, 2.82, 24.104], [2.917, 6.088, 20.679], [10.184, 9.031, 15.166], [9.901, 9.212, 24.514], [1.026, 3.282, 18.771], [9.84, 4.338, 19.08], [9.903, 0.158, 22.997], [4.945, 3.245, 18.064], [8.15, 6.815, 22.5], [6.434, 4.329, 19.101], [6.589, 7.256, 15.273], [9.709, 8.683, 17.695], [5.479, 9.244, 12.39], [4.314, 2.629, 14.918], [9.147, 2.42, 16.319], [4.759, 8.851, 14.752], [3.975, 0.326, 12.628], [4.762, 6.068, 15.484], [10.456, 5.085, 14.71], [9.134, 4.042, 15.57], [2.122, 10.006, 14.343], [2.879, 4.645, 18.531], [9.258, 3.041, 13.858], [0.492, 7.05, 16.456], [8.477, 10.45, 16.478], [6.521, 1.092, 16.508], [4.351, 8.644, 19.294], [3.081, 9.082, 15.375], [0.851, 3.896, 12.936], [1.56, 8.694, 19.65], [2.273, 8.556, 17.077], [4.947, 5.786, 18.821], [6.736, 8.82, 17.276]]}, "notes_on_the_results": {"known_limit": "Where our DFT code holds a lanthanide's 4f shell in the core, it uses pslibrary's PAW files with an added f projector. That projector was set by agreement with VASP, so a repeat in VASP isn't wholly independent. "}, "run_times": ["melt and quench of 2 cells with the learned potential PET-MAD, 64 runs (167 atoms): 3,200 to 5,192 s each on 4 vCPUs (AMD EPYC, Intel Xeon).", "r²SCAN relaxation in our DFT code, 128 runs (167 atoms): 168 to 844 s each on 16 vCPUs (AMD EPYC, Intel Xeon).", "HSE06 single point in our DFT code, 4 runs (167 atoms): 476 to 1,114 s each on 16 vCPUs (AMD EPYC, Intel Xeon)."]}